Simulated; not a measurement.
{"formula": "La2WO6", "space_group": "P2_1/c", "property": "Bader charges", "method": {"name": "r²SCAN, with Bader's analysis of the density", "program": "our DFT code", "known_error": "In our tests on over 100 crystals, our DFT code's and VASP's mean charges of an element differed by 0.01 e in the median, and by about 0.3 e at most, in perchlorates, where our DFT code's match a calculation with all the electrons."}, "notes": ["A Bader charge is not an oxidation state: in a salt it's usually smaller, and in an alloy it also counts how the atoms share the space.", "Our own script averages the atoms' charges, and gives any maximum of the density on a bond between two like atoms of a non-metal or metalloid to those atoms.", "The values leave out spin–orbit coupling.", "The remaining notes are on the crystal's structure and ground state.", "In a wide-gap oxide of Ti, V, Nb, Ta, Mo or W, the gap in r²SCAN is typically 0 to 15% below the measured edge of absorption, by our tests."], "values": {"mean_charges_e": {"La": 2.22, "W": 3.09, "O": -1.25}, "mean_basin_volumes_Å3": {"La": 18.7, "W": 8.4, "O": 15.2}}, "structure": {"cell": {"a": 5.6, "b": 6.224, "c": 9.266, "beta": 121.77}, "sites": [["La", "4e", 0.2873, 0.0818, 0.7529], ["W", "2a", 0, 0, 0], ["O", "4e", 0.084, 0.0656, 0.2234], ["O", "4e", 0.216, 0.7386, 0.0808], ["O", "4e", 0.3331, 0.1518, 0.0477]], "relaxed_in": "r²SCAN", "starting_structure": "a calculated one from the Alexandria database"}, "ground_state": {"method": "r²SCAN", "program": "our DFT code", "energy_above_hull_meV_per_atom": 61, "magnetic_order": "none"}, "notes_on_the_results": {"notes": ["The remaining notes are on the crystal's structure and ground state.", "The crystal lies 61 meV per atom above another structure of this formula, one from the Materials Project in space group P2_12_12_1."]}, "run_times": {"this_property": ["Our DFT code, r²SCAN single point with Bader charges (18 atoms, 140 k-points): 15 s on 16 vCPUs (AMD EPYC)."]}}